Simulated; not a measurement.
{"formula": "Ag3ZrF7", "space_group": "Cm", "property": "Seebeck coefficient against doping and temperature", "of": {"carriers": "holes"}, "method": {"name": "Boltzmann equation at a constant relaxation time, on HSE06's bands with spin–orbit coupling, as our own script fitted them to its levels and r²SCAN's", "program": "The DFT code and BoltzTraP2 26.3.1", "known_error": "In our only tests with gaps over 1 eV in r²SCAN, on three oxides and TiCoSb, whose gaps reach 2.2 eV, it fell short of all 14 measured coefficients, typically by a third."}, "notes": ["BoltzTraP2 interpolated the bands from 146 k-points that symmetry leaves distinct, and misses further points near the edges by about 1 meV.", "Each mass is that of one parabolic band with as many holes and the same conductivity or Seebeck coefficient.", "The values without an axis are for grains of all orientations side by side. In so low a symmetry the axes are the conductivity's principal ones, which are found anew at each doping and temperature.", "While one sign of carrier conducts, the coefficient depends on how the relaxation time changes with energy, and not on its length. The second set of values has scattering in proportion to the density of states, which in doped crystals missed measurements by more, nearly always falling short, and sometimes had the wrong sign.", "Doping only moves the Fermi level in the static crystal's bands, which is crude at 10²¹ per cm³. Phonon drag and polarons are left out, and whether the crystal can be so doped or so heated isn't calculated.", "The remaining notes are on the crystal's structure and ground state.", "r²SCAN puts Cu's and Ag's filled d levels too high, so such a compound's gap is typically 1 to 2 eV too narrow, and can close."], "caution": "Some of these results are doubtful; see the notes after them.", "values": {"net_doping_per_cm3": [1e+18, 1e+19, 1e+20, 1e+21], "seebeck_coefficient_microvolt_per_K": {"300 K": [813, 615, 416, 218], "600 K": [852, 654, 456, 256], "900 K": [876, 677, 479, 279]}, "seebeck_coefficient_with_scattering_by_density_of_states_microvolt_per_K": {"300 K": [788, 589, 392, 199], "600 K": [846, 648, 449, 251], "900 K": [875, 677, 478, 279]}, "seebeck_coefficient_by_axis_microvolt_per_K": {"best conducting": {"300 K": [810, 611, 413, 215], "600 K": [845, 647, 448, 248], "900 K": [866, 667, 469, 269]}, "second": {"300 K": [823, 625, 426, 226], "600 K": [872, 673, 475, 276], "900 K": [901, 703, 505, 306]}, "third": {"300 K": [822, 624, 426, 229], "600 K": [867, 668, 470, 271], "900 K": [892, 694, 495, 296]}}, "conductivity_over_relaxation_time_1e18_per_ohm_m_s": {"300 K": [0.0018, 0.018, 0.18, 1.7], "600 K": [0.0011, 0.011, 0.11, 1.1], "900 K": [0.00081, 0.0081, 0.081, 0.78]}, "conductivity_over_relaxation_time_by_axis_1e18_per_ohm_m_s": {"best conducting": {"300 K": [0.0041, 0.041, 0.4, 3.8], "600 K": [0.0024, 0.024, 0.24, 2.3], "900 K": [0.0017, 0.017, 0.16, 1.6]}, "second": {"300 K": [0.00078, 0.0078, 0.078, 0.75], "600 K": [0.00054, 0.0054, 0.054, 0.52], "900 K": [0.00043, 0.0043, 0.043, 0.42]}, "third": {"300 K": [0.00067, 0.0067, 0.066, 0.63], "600 K": [0.00046, 0.0046, 0.046, 0.44], "900 K": [0.00035, 0.0035, 0.035, 0.34]}}, "fermi_level_below_the_valence_band_top_eV": {"300 K": [-0.2, -0.14, -0.08, -0.01], "600 K": [-0.44, -0.32, -0.2, -0.08], "900 K": [-0.69, -0.52, -0.34, -0.15]}, "conductivity_mass_in_electron_masses": {"300 K": [15, 15, 15, 16], "600 K": [25, 25, 25, 26], "900 K": [35, 35, 35, 36]}, "seebeck_mass_in_electron_masses": {"300 K": [12, 12, 12, 11], "600 K": [8.1, 8.1, 8.0, 7.7], "900 K": [6.4, 6.4, 6.4, 6.2]}, "highest_power_factor_over_relaxation_time_1e10_W_per_m_K2_s": {"300 K": 8.2, "600 K": 7.1, "900 K": 6.1}, "doping_at_that_power_factor_per_cm3": {"300 K": 1e+21, "600 K": 1e+21, "900 K": 1e+21}, "seebeck_coefficient_at_that_power_factor_microvolt_per_K": {"300 K": 218, "600 K": 256, "900 K": 279}, "gap_of_these_bands_eV": 3.45}, "structure": {"cell": {"a": 7.73, "b": 7.612, "c": 6.272, "beta": 119.99}, "sites": [["Ag", "2a", 0, 0, 0], ["Ag", "4b", 0.0103, 0.214, 0.6062], ["Zr", "2a", 0.5563, 0, 0.1073], ["F", "2a", 0.3392, 0, 0.2043], ["F", "2a", 0.6304, 0, 0.8292], ["F", "2a", 0.8697, 0, 0.2804], ["F", "4b", 0.1453, 0.2884, 0.338], ["F", "4b", 0.3651, 0.1892, 0.8626]], "relaxed_in": "r²SCAN", "starting_structure": "a calculated one from the Alexandria database"}, "ground_state": {"method": "r²SCAN", "program": "dft", "energy_above_hull_meV_per_atom": 15, "magnetic_order": "none"}, "notes_on_the_results": {"notes": ["The holes are so heavy that they may hop rather than move in bands, which the calculation assumes.", "The bands are r²SCAN's, corrected by a fit to HSE06's own levels at 40 k-points. Near the edges the fit misses a point that is left out of it by about 6 meV, on average.", "The bands have a gap of 3.45 eV, against a gap of 2.01 eV in r²SCAN with spin–orbit coupling.", "Within 0.3 eV of their top, the valence bands have maxima at a point near k = (0.94, 0.06, −0.19) (one valley, in one spin–orbit branch), at the zone-boundary point k = (0, 1, 0) (one valley, in one spin–orbit branch, 0.02 eV lower), at the zone-boundary point k = (0.5, 0.5, −0.5) (2 valleys, in one spin–orbit branch, 0.04 eV lower), at a point near k = (0.1, 0.38, −0.49) (2 valleys, in one spin–orbit branch, 0.09 eV lower) and further off at other points. Here k is in the reciprocal axes of the conventional cell. Valleys with a barrier of under 15 meV between them count as one. Where the coupling parts the spins, a valley that is named for a point may lie beside it.", "The highest power factor is sought among the dopings of 10¹⁷ to 10²¹ per cm³ that give the coefficient the carriers' own sign, and leave the Fermi level within 0.5 eV of the gap. At 300, 600 and 900 K it is still rising at one of those limits."]}, "run_times": {"this_property": ["r²SCAN+SOC single point with band energies, 5 runs (11 atoms, 60 k-points): from 9 s (bands at 25 k-points) to 20 s (bands at 74 k-points) on 16 vCPUs (AMD EPYC), summing to 70 s.", "Gaussian-process model of a hybrid's correction to the bands, 3 runs: 1 to 2 s each on 4 vCPUs (AMD EPYC), summing to 4 s.", "HSE06+SOC single point with band energies, 2 runs (11 atoms, 3×3×3 k-mesh, light settings): 71 s (bands at 18 k-points) and 92 s (bands at 12 k-points) on 16 vCPUs (AMD EPYC).", "BoltzTraP2, band interpolation and Boltzmann transport (11 atoms, 24 bands, 146 irreducible k-points): 11 s on 4 vCPUs (AMD EPYC).", "BoltzTraP2, band interpolation and search for valleys (11 atoms, 24 bands, 146 irreducible k-points): 3 s on 4 vCPUs (AMD EPYC).", "Together these used 63 vCPU-minutes."]}}